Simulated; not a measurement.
{"series": "Cl at the O vacancy of amorphous Al₂O₃ in a stack of amorphous Al₂O₃ on bixbyite In₂O₃(001), by its depth at interface 1, bixbyite In₂O₃(001) under amorphous Al₂O₃", "what_changes": "its depth, and with it the local bonds and strain, which differ from site to site", "about": "These values are gathered from the members' own records, and the series may have further members that aren't given here. A pair of members is compared in the methods that have both. The methods disagree on it if two put it in opposite orders, each by more than any stated margin, and it's otherwise too close to tell if one is within that margin. Signs are counted likewise. A percentage is null where the mean size is within the margin. Agreement between methods doesn't show that they're right.", "quantities": [{"quantity": "the binding energy against the free atoms or radicals, in eV, with the Fermi level at mid-gap in bixbyite In₂O₃", "methods_and_checks": ["Plane-wave PAW DFT, with waves that fade out about a cutoff of 510 eV and end at 561, the one k-point (¼, ¼, ¼) and 0.01 eV of Gaussian smearing. The meta-GGA r²SCAN and the screened hybrid HSE06 each relaxed all the atoms, at a fixed lattice. The learned potential PET-MAD proposed the forms. Each defect is in its lowest held charge, and a group such as OH is whole unless a note says otherwise. A layer's band edges are calculated apart, in the same functional on a k-mesh, and lined up by the potential at its inner atoms. They are the bulk material's, and lack a thin layer's confinement, though a monolayer's are those of the lone sheet. A crystal's have r²SCAN's shift from spin–orbit coupling, which nothing else has, and a glass's lie in the tails of its bands. Against 10 measured activation energies of H₂'s reaction with dangling bonds and of the H's loss, with zero-point terms, HSE06 was 0.35 eV off on average (16% of their size). That missed our marks, but beat predicting no change between like cases. The others' mean misses were: HISS 0.36 eV (17%), r²SCAN 0.39 eV (18%). At the Si and Ge of a channel, its barriers counted from H₂ in the gas were on average 0.33 eV too low (21%), and its energies to free an H atom 0.48 eV too high (18%). Some of the measured barriers count from H₂ dissolved in the oxide, which could move that first error by 0.1 eV (6%) either way. Those are all in Si, SiGe, SiC or SiO₂, and no other material's, passivant's or step's energy was checked. r²SCAN's anharmonic X–H stretches were on average 2.6% from 12 measured ones, some of them on free surfaces. That failed our check, as it did no better between like cases than predicting no change. Against 10 measured levels of dangling bonds at Si and SiC under SiO₂, HSE06 was 0.58 eV off on average (28% of the gap). That failed our check, as it did no better between like cases than predicting no change. On Si its +1/0 levels were on average 0.31 eV too low (28%), and its 0/−1 levels 0.13 eV too high (12%). On SiC those of a C adatom over a second-layer C, which may not be the measured centre, were 2.01 eV too high (62%). Against 46 measured levels of main-group defects in bulk crystals, placed in the middle of such stacks' channels, HSE06 gave a value for 43, and was 0.13 eV off on average (7% of the gap). That missed our marks, but beat predicting no change between like cases. Against 24 measured levels of transition metals placed likewise, HSE06 was 0.18 eV off on average (13% of the gap). That passed our check. Against 9 measured levels in insulators, which are less surely assigned, HSE06 gave a value for 7, and was 0.54 eV off on average (8% of the insulator's calculated gap), mostly too low. That missed our marks, but beat predicting no change between like cases. Against 36 measured valence offsets at insulators, HSE06 was 0.73 eV off on average (36% of their size), mostly too low. That missed our marks, but beat predicting no change between like cases. HSE06's isotropic hyperfine couplings were a median of 22% from 9 measured ones. That missed our marks, but beat predicting no change between like cases. On amorphous Al₂O₃ on bixbyite In₂O₃(001): The disorder of so small a cell leaves a built-in field of about 0.5 V/nm in the film, in HSE06, which shifts its levels with depth."], "members": [{"member": "at a depth of 0.1 Å (O118, which was bonded to two Al and two In)", "note": "At mid-gap HSE06 has the charge +2 when bare, and +1 with the passivant. Bare: In HSE06's charge +2 and +1 the atoms that have moved or rebonded reach nearly or right across the cell, so that form may need its own periodic images. Bare: In HSE06's charge +2, +1 and 0 the stack has rebonded well beyond the defect, and an atom over 5 Å away has moved by over 1 Å. Its energy and levels include that rearrangement.", "HSE06": -0.04, "HISS": 0.02}, {"member": "at a depth of 1.2 Å (O193, which was bonded to two Al and one In)", "note": "At mid-gap HSE06 has the charge +2 when bare, and +1 with the passivant.", "HSE06": 1.77, "HISS": 1.63, "r²SCAN": 2.53}, {"member": "at a depth of 1.9 Å (O203, which was bonded to three Al)", "note": "At mid-gap HSE06 has the charge +2 when bare, and +1 with the passivant. Bare: In HSE06 these atoms have left their sites in the clean stack, by up to 2.2 Å: in charge +2, Al164. The energies and levels of such a charge include that rearrangement."}, {"member": "at a depth of 5.2 Å (O181, which was bonded to three Al)", "note": "At mid-gap HSE06 has the charge +2 when bare, and +1 with the passivant. Bare: In HSE06's charge +1 every held start rebonded, so that the defect left the site at which it was made, or spread into the glass. A level to a charge that stayed includes that rearrangement, which needn't be undone when the carrier returns. Bare: In r²SCAN charge +2 lies 2.63 eV lower, by its relaxation alone, once the defect has moved to a site nearby, which isn't counted here. "}]}, {"quantity": "the energy that passivation takes up, in eV, with atoms exchanged with their elements and the Fermi level at mid-gap in bixbyite In₂O₃", "methods_and_checks": ["Plane-wave PAW DFT, with waves that fade out about a cutoff of 510 eV and end at 561, the one k-point (¼, ¼, ¼) and 0.01 eV of Gaussian smearing. The meta-GGA r²SCAN and the screened hybrid HSE06 each relaxed all the atoms, at a fixed lattice. The learned potential PET-MAD proposed the forms. Each defect is in its lowest held charge, and a group such as OH is whole unless a note says otherwise. A layer's band edges are calculated apart, in the same functional on a k-mesh, and lined up by the potential at its inner atoms. They are the bulk material's, and lack a thin layer's confinement, though a monolayer's are those of the lone sheet. A crystal's have r²SCAN's shift from spin–orbit coupling, which nothing else has, and a glass's lie in the tails of its bands. Against 10 measured activation energies of H₂'s reaction with dangling bonds and of the H's loss, with zero-point terms, HSE06 was 0.35 eV off on average (16% of their size). That missed our marks, but beat predicting no change between like cases. The others' mean misses were: HISS 0.36 eV (17%), r²SCAN 0.39 eV (18%). At the Si and Ge of a channel, its barriers counted from H₂ in the gas were on average 0.33 eV too low (21%), and its energies to free an H atom 0.48 eV too high (18%). Some of the measured barriers count from H₂ dissolved in the oxide, which could move that first error by 0.1 eV (6%) either way. Those are all in Si, SiGe, SiC or SiO₂, and no other material's, passivant's or step's energy was checked. r²SCAN's anharmonic X–H stretches were on average 2.6% from 12 measured ones, some of them on free surfaces. That failed our check, as it did no better between like cases than predicting no change. Against 10 measured levels of dangling bonds at Si and SiC under SiO₂, HSE06 was 0.58 eV off on average (28% of the gap). That failed our check, as it did no better between like cases than predicting no change. On Si its +1/0 levels were on average 0.31 eV too low (28%), and its 0/−1 levels 0.13 eV too high (12%). On SiC those of a C adatom over a second-layer C, which may not be the measured centre, were 2.01 eV too high (62%). Against 46 measured levels of main-group defects in bulk crystals, placed in the middle of such stacks' channels, HSE06 gave a value for 43, and was 0.13 eV off on average (7% of the gap). That missed our marks, but beat predicting no change between like cases. Against 24 measured levels of transition metals placed likewise, HSE06 was 0.18 eV off on average (13% of the gap). That passed our check. Against 9 measured levels in insulators, which are less surely assigned, HSE06 gave a value for 7, and was 0.54 eV off on average (8% of the insulator's calculated gap), mostly too low. That missed our marks, but beat predicting no change between like cases. Against 36 measured valence offsets at insulators, HSE06 was 0.73 eV off on average (36% of their size), mostly too low. That missed our marks, but beat predicting no change between like cases. HSE06's isotropic hyperfine couplings were a median of 22% from 9 measured ones. That missed our marks, but beat predicting no change between like cases. On amorphous Al₂O₃ on bixbyite In₂O₃(001): The disorder of so small a cell leaves a built-in field of about 0.5 V/nm in the film, in HSE06, which shifts its levels with depth."], "members": [{"member": "at a depth of 0.1 Å (O118, which was bonded to two Al and two In)", "note": "At mid-gap HSE06 has the charge +2 when bare, and +1 with the passivant. Bare: In HSE06's charge +2 and +1 the atoms that have moved or rebonded reach nearly or right across the cell, so that form may need its own periodic images. Bare: In HSE06's charge +2, +1 and 0 the stack has rebonded well beyond the defect, and an atom over 5 Å away has moved by over 1 Å. Its energy and levels include that rearrangement."}, {"member": "at a depth of 1.2 Å (O193, which was bonded to two Al and one In)", "note": "At mid-gap HSE06 has the charge +2 when bare, and +1 with the passivant.", "r²SCAN": -1.23}, {"member": "at a depth of 1.9 Å (O203, which was bonded to three Al)", "note": "At mid-gap HSE06 has the charge +2 when bare, and +1 with the passivant. Bare: In HSE06 these atoms have left their sites in the clean stack, by up to 2.2 Å: in charge +2, Al164. The energies and levels of such a charge include that rearrangement."}, {"member": "at a depth of 5.2 Å (O181, which was bonded to three Al)", "note": "At mid-gap HSE06 has the charge +2 when bare, and +1 with the passivant. Bare: In HSE06's charge +1 every held start rebonded, so that the defect left the site at which it was made, or spread into the glass. A level to a charge that stayed includes that rearrangement, which needn't be undone when the carrier returns. Bare: In r²SCAN charge +2 lies 2.63 eV lower, by its relaxation alone, once the defect has moved to a site nearby, which isn't counted here. "}]}]}